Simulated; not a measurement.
{"formula": "Gd6MoO12", "space_group": "R-3", "property": "band gap and magnetic moments under pressure", "method": {"name": "r²SCAN, from cells of slightly less and more volume with the shape and atoms relaxed, at 0 K", "program": "dft", "known_error": "In our tests of r²SCAN on nine mostly stiff crystals without moments, the gap's dE/d ln V was on average 1.0 eV from the measured one and its dE/dP 7 meV per GPa, though a soft crystal's error per GPa can be many times that, and those tests say nothing of a magnet's slopes."}, "notes": ["The remaining notes are on the crystal's structure and ground state.", "The gap in r²SCAN is typically 20 to 30% too narrow, by our tests.", "r²SCAN can choose the wrong magnetic order, or give one to a crystal that really has none."], "structure": {"cell": {"a": 9.884, "c": 9.473}, "sites": [["Gd", "18f", 0.0445, 0.2563, 0.6447], ["Mo", "3a", 0, 0, 0], ["O", "18f", 0.0342, 0.2243, 0.4014], ["O", "18f", 0.0392, 0.1812, 0.8895]], "relaxed_in": "r²SCAN", "starting_structure": "a guess, made by putting other elements into another crystal's structure, and relaxing or resizing it with learned potentials"}, "values": {"gap_slope_with_pressure_meV_per_GPa": -18.6, "gap_slope_with_log_volume_eV": 2.77, "least_direct_gap_slope_with_log_volume_eV": 2.81, "log_moment_slope_with_log_volume": 0.02, "hydrostatic_bulk_modulus_GPa": 149}, "ground_state": {"method": "r²SCAN", "program": "dft", "energy_above_hull_meV_per_atom": 0, "band_gap_eV": 2.42, "magnetic_order": "antiferromagnetic"}, "notes_on_the_results": {"notes": ["With 2% less and more volume (steps of 0.02 in ln V), and the shape and atoms relaxed, in the same magnetic order, the pressure changes by +3.12 and −2.85 GPa, which is a bulk modulus of 149 GPa. Each 1% of volume changes a by 0.33% and c by 0.35%.", "The r²SCAN gap changes by −54 meV when squeezed and by +57 meV when stretched, so dE/d ln V is 2.77 eV and dE/dP is −18.6 meV per GPa.", "The least direct gap changes by −54 meV when squeezed and by +58 meV when stretched, so its dE/d ln V is 2.81 eV and its dE/dP is −18.9 meV per GPa.", "The integral of the spin density's size, which is 2.22 μB per atom, changes by −0.04% when squeezed and by +0.04% when stretched, so d ln m/d ln V is 0.02."]}, "run_times": {"this_property": ["r²SCAN relaxation in a fixed cell, 5 runs (19 atoms, 160 k-points, spin-polarised): from 28 s (1 step) to 74 s (5 steps) on 16 vCPUs (AMD EPYC), summing to 4.5 min.", "r²SCAN single point with band energies, 3 runs (19 atoms, 160 k-points, bands at 42 k-points, spin-polarised): 27 to 34 s each on 16 vCPUs (AMD EPYC), summing to 92 s.", "Together these used 96 vCPU-minutes."]}}